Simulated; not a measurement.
{"formula": "Sr3AlAs3", "space_group": "Cmce", "property": "surface energy and band edges", "of": {"face": "(2 0 1)", "termination": "Sr, with As at 0.37 Å, Sr at 2.01 Å, As at 2.20 Å, Al at 2.41 Å, Sr at 2.55 Å, As at 2.92 Å and Sr at 3.82 Å beneath it as cut"}, "method": {"name": "r²SCAN+rVV10 on a slab, with HSE06 for the band edges that are marked so", "program": "dft", "known_error": "In our tests on ten faces, ionisation energies were on average 0.4 eV off in HSE06 and 0.8 in r²SCAN, and up to 1.1 and 1.7 too low (MgO), and seven faces' affinities 0.3 and 0.4 eV off on average, and up to 0.9 and 1.2; the surface energy is untested."}, "notes": ["The cut isn't flat, but goes round some atoms.", "The cut breaks 13.4 Sr–As (3.13 to 3.18 Å) bonds per nm², for the two new faces together.", "The slab is bare and stoichiometric. A learned potential (PET-OMat) chose its cut and starting positions, from which r²SCAN+rVV10 relaxed it, with its middle held. A reconstruction may have been missed.", "The remaining notes are on the crystal's structure and ground state.", "The gap in r²SCAN+rVV10 is typically 20 to 30% too narrow, by our tests."], "caution": "The crystal's structure or ground state is in some doubt; see the notes after the results.", "values": {"surface_energy_J_per_m2": 0.84, "ionisation_energy_eV": 3.48, "electron_affinity_eV": 2.21, "ionisation_energy_hse06_eV": 3.64, "electron_affinity_hse06_eV": 2.06, "gap_at_face_eV": 1.27, "tensile_surface_stress_averaged_over_directions_N_per_m": 0.5, "outer_atoms_move_out_from_slab_middle_A": {"Sr": -0.26}}, "structure": {"cell": {"a": 19.129, "b": 6.564, "c": 12.688}, "sites": [["Sr", "8f", 0, 0.174, 0.1512], ["Sr", "16g", 0.1769, 0.1877, 0.8687], ["Al", "8d", 0.4153, 0, 0], ["As", "8f", 0, 0.2096, 0.3976], ["As", "16g", 0.1586, 0.2042, 0.6201]], "relaxed_in": "r²SCAN+rVV10", "starting_structure": "a measured one from the Crystallography Open Database", "slab": {"atoms": 84, "thickness_A": 22.9, "surface_cell": {"a": 6.56, "b": 16.22, "gamma": 78.3}}}, "ground_state": {"method": "r²SCAN+rVV10", "program": "dft", "energy_above_hull_meV_per_atom": 0, "magnetic_order": "none"}, "notes_on_the_results": {"notes": ["The remaining notes are on the crystal's structure and ground state.", "Learned potentials relaxed some other structures of this formula and put them higher, and DFT didn't calculate them, so one may still be lower."]}, "run_times": {"this_property": ["The learned potential PET-OMat, first guess at the structure, which DFT may not use (28 atoms): 9 s on 4 vCPUs (AMD EPYC).", "The learned potential PET-OMat, screening and relaxations of candidate slabs, 4 runs: from 75 s (at most 128 atoms, 1 face) to 7.2 min (at most 128 atoms, 13 faces) on 16 vCPUs (AMD EPYC), summing to 15 min.", "r²SCAN+rVV10 relaxation in a fixed cell (28 atoms, 9 k-points, cell with vacuum, 5 steps): 29 s on 16 vCPUs (AMD EPYC).", "r²SCAN+rVV10 relaxation in a fixed cell (56 atoms, 6 k-points, cell with vacuum, 4 steps): 4 s on one H100 GPU.", "r²SCAN+rVV10 single point, 4 runs: from 34 s (28 atoms, 24 k-points) to 3.6 min (56 atoms, 8 k-points, cell with vacuum) on 4 vCPUs, summing to 7.0 min.", "r²SCAN+rVV10 relaxation in a fixed cell, 3 runs (cell with vacuum): from 47 s (56 atoms, 9 k-points, 5 steps) to 65 s (84 atoms, 3 k-points, 4 steps) on 16 vCPUs (AMD EPYC), summing to 2.9 min.", "r²SCAN+rVV10 relaxation in a fixed cell (56 atoms, 3 k-points, cell with vacuum, 5 steps): 5 s on one H100 GPU.", "r²SCAN+rVV10 single point, 5 runs (cell with vacuum): from 23 s (56 atoms, 2 k-points) to 1.9 min (84 atoms, 8 k-points) on 16 vCPUs (AMD EPYC), summing to 4.9 min.", "r²SCAN+rVV10 single point, 3 runs: from 25 s (28 atoms, 4 k-points, cell with vacuum) to 3.6 min (28 atoms, 32 k-points) on 4 vCPUs (AMD EPYC), summing to 4.5 min.", "r²SCAN+rVV10 single point with band energies, 4 runs: from 14 s (28 atoms, 32 k-points, bands at 1 k-point) to 5.7 min (84 atoms, 8 k-points, bands at 17 k-points, cell with vacuum) on 16 vCPUs (AMD EPYC), summing to 9.6 min.", "r²SCAN+rVV10 single point with band energies (28 atoms, 12 k-points, bands at 1 k-point): 21 s on 4 vCPUs (AMD EPYC).", "HSE06 single point (28 atoms, 12 k-points): 23 s on 32 vCPUs (AMD EPYC).", "HSE06 single point, 3 runs (cell with vacuum): from 36 s (28 atoms, 4 k-points) to 86 s (56 atoms, 2 k-points) on 16 vCPUs (AMD EPYC), summing to 3.2 min.", "Together these used 11 vCPU-hours and 9 s of an H100.", "These runs were for 3 cuts of its faces together."]}}